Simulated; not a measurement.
{"material": "amorphous Al₉₀La₁₀ oxide", "family": "amorphous high-κ oxides", "design": {"base": "Al", "second": "La", "second_percent": 10, "third": null, "third_percent": 0, "fourth": null, "fourth_percent": 0, "nitrogen": 0}, "nominal_atomic_percent": {"Al": 36.0, "La": 4.0, "O": 60.0}, "method": "One cell of this glass, which learned potentials quenched from the melt and DFT then relaxed. One cell's values scatter about the glass's. Springs kept the hot anions from pairing. So fast a quench leaves more disorder than a real glass has, and the composition may really crystallise or unmix. VASP then calculated the cells in r²SCAN+rVV10 at one k-point, without spin. A cell counts as relaxed if no force is over 0.15 eV/Å. A learned potential proposes how the ions follow a strain or a field, and directions in which it slides are pinned. That can leave one cell's modulus a fifth too high. The moduli are Voigt's averages, an upper bound. Neighbours are counted within 1.32 times the cation's usual distance to its three nearest anions, and their means are over the cations. The mean bond length averages each kind of bond's median. The formation energy is from the elements' crystals and molecules, whose runs had their own cutoff and k-meshes, with no correction. The electrons' responses are plain r²SCAN's. The spectrum is of independent electrons on a finer mesh, with the empty bands raised by HSE06's shift. Tauc's line is fitted where α is 30,000 to 200,000 per cm, and no gap is given where it ends well below the cells' lowest transitions. The index is at 633 nm, from ε∞ in a finite field, with that spectrum's dispersion.", "check_against_measurements": {"summary": "Against measurements on dense films and bulk glasses of oxides and oxynitrides, this method's mean error, and its root-mean-square error in a change, were: density 1% low and 5% (45 cases); Young's modulus 18% low and 21% (29 cases); index 1% high and 3% (34 cases); dielectric constant κ 3% low and 37% (76 cases); Tauc gap 13% low and 23% (31 cases, and 1 with no value). Over amorphous materials of all sorts, they were 1% high and 2% for 50 bond lengths, and 1% high and 13% for 53 coordination numbers. No formation energy or thermal conductivity was compared.", "properties": {"density": {"bar": "met", "least_change_taken_as_resolved": "12%"}, "Young's modulus": {"bar": "missed, with an error in a change of 21% (23% among films), against a bar of 11% and 64% for predicting no change", "least_change_taken_as_resolved": "26%"}, "refractive index": {"bar": "missed, with an error in a change of 4.1% among films, against a bar of 3.5% and 19% for predicting no change", "least_change_taken_as_resolved": "7%"}, "dielectric constant κ": {"bar": "missed, with an error in a change of 37% (45% among films), against a bar of 15% and 90% for predicting no change", "least_change_taken_as_resolved": "57%"}, "Tauc gap": {"bar": "missed, with an error in a change of 23%, against a bar of 9% and 39% for predicting no change", "least_change_taken_as_resolved": "26%"}, "mean bond length": {"bar": "missed, with an error in a change of 2.7% among films, against a bar of 2% and 22% for predicting no change", "least_change_taken_as_resolved": "4%"}, "mean coordination number": {"bar": "missed, with an error in a change of 13% (15% among films), against a bar of 10% and 69% for predicting no change", "least_change_taken_as_resolved": "17%"}}}, "atoms_in_the_cell": {"Al": 36, "La": 4, "O": 60}, "density_g_per_cm3": 3.684, "youngs_modulus_gpa": 150.633, "mean_coordination": 4.9, "mean_bond_length_angstrom": 1.916, "formation_energy_ev_per_atom": -3.281, "bulk_modulus_gpa": 118.408, "shear_modulus_gpa": 58.477, "failures": [], "structure_from_the_learned_potential": {"cubic_cell_side_angstrom": 10.394, "positions_angstrom": {"Al": [[7.763, 2.363, 2.726], [0.705, 5.163, 5.869], [2.184, 1.208, 2.905], [6.014, 1.582, 7.32], [9.087, 2.245, 5.713], [6.718, 4.414, 6.575], [2.57, 5.999, 8.341], [5.169, 7.607, 0.652], [1.898, 10.338, 0.505], [10.371, 3.318, 3.684], [8.033, 5.441, 2.954], [5.081, 1.308, 4.185], [8.449, 7.046, 0.382], [5.765, 4.79, 1.71], [3.577, 8.959, 8.371], [7.191, 3.277, 9.317], [3.055, 3.829, 3.092], [2.835, 5.983, 1.002], [3.07, 1.53, 8.748], [0.757, 9.431, 4.544], [10.315, 1.72, 0.641], [0.638, 7.924, 1.834], [6.892, 6.995, 6.079], [9.291, 4.159, 0.817], [6.464, 8.396, 8.762], [8.1, 9.855, 6.742], [3.744, 8.819, 2.787], [8.219, 0.387, 9.671], [2.07, 6.615, 3.785], [2.364, 0.208, 6.179], [2.115, 3.611, 10.342], [5.232, 6.326, 3.971], [9.472, 7.277, 5.295], [5.226, 9.182, 5.779], [4.79, 4.488, 9.338], [8.946, 5.678, 8.216]], "La": [[7.494, 9.058, 2.933], [5.264, 0.686, 0.673], [3.601, 3.816, 6.395], [0.324, 8.803, 8.503]], "O": [[5.925, 3.635, 8.017], [6.097, 7.932, 4.736], [3.769, 9.616, 6.727], [2.252, 1.736, 0.005], [0.762, 0.698, 1.799], [9.886, 6.067, 6.808], [10.353, 3.576, 5.448], [2.956, 4.194, 1.37], [4.238, 5.582, 8.062], [3.721, 7.307, 3.929], [1.074, 8.769, 0.381], [2.357, 4.868, 4.474], [7.399, 5.809, 7.391], [7.392, 10.337, 0.73], [2.391, 7.693, 8.252], [7.007, 3.935, 2.796], [6.491, 0.049, 6.346], [8.346, 8.153, 6.386], [2.02, 5.471, 9.902], [7.642, 3.001, 6.267], [6.404, 6.41, 2.546], [8.166, 5.484, 1.068], [4.54, 9.995, 4.254], [9.067, 2.07, 3.895], [9.608, 4.501, 2.68], [4.56, 4.849, 3.083], [4.822, 5.751, 0.354], [3.501, 7.603, 1.31], [3.161, 10.349, 1.847], [5.963, 3.578, 0.201], [9.41, 6.936, 9.341], [5.123, 2.104, 5.783], [3.79, 2.156, 3.301], [0.676, 6.646, 4.836], [5.408, 8.938, 1.9], [4.9, 8.806, 9.563], [1.803, 4.963, 7.178], [8.654, 2.429, 1.132], [1.433, 6.323, 2.113], [7.899, 9.458, 8.527], [7.327, 1.626, 8.791], [9.258, 0.703, 6.478], [9.94, 0.599, 9.736], [8.225, 6.279, 4.525], [5.818, 8.009, 7.192], [6.486, 1.192, 3.059], [2.508, 10.159, 9.125], [3.397, 3.361, 9.053], [4.809, 1.108, 8.616], [2.438, 1.697, 7.09], [1.105, 9.335, 6.292], [1.483, 2.847, 3.047], [8.646, 4.244, 9.28], [5.757, 5.453, 5.505], [1.776, 0.517, 4.495], [6.852, 7.522, 10.249], [0.386, 3.406, 0.27], [9.543, 8.852, 4.281], [9.241, 7.873, 1.706], [1.638, 8.548, 3.247]]}}, "structure_relaxed_by_dft": {"cubic_cell_side_angstrom": 10.388, "positions_angstrom": {"Al": [[7.766, 2.356, 2.715], [0.703, 5.171, 5.882], [2.168, 1.22, 2.905], [5.975, 1.566, 7.337], [9.099, 2.263, 5.705], [6.705, 4.408, 6.566], [2.59, 6.013, 8.333], [5.178, 7.622, 0.658], [1.867, 10.301, 0.523], [10.366, 3.353, 3.658], [8.025, 5.451, 2.966], [5.08, 1.312, 4.187], [8.428, 6.992, 0.392], [5.806, 4.804, 1.691], [3.591, 8.971, 8.375], [7.174, 3.248, 9.298], [3.071, 3.834, 3.072], [2.887, 5.967, 1.017], [3.018, 1.529, 8.756], [0.759, 9.423, 4.527], [0.027, 1.756, 0.573], [0.649, 7.863, 1.848], [6.894, 6.993, 6.07], [9.238, 4.146, 0.808], [6.479, 8.377, 8.755], [8.093, 9.864, 6.737], [3.736, 8.829, 2.793], [8.232, 0.382, 9.671], [2.1, 6.601, 3.806], [2.351, 0.201, 6.17], [2.079, 3.656, 10.313], [5.235, 6.336, 3.967], [9.472, 7.277, 5.291], [5.214, 9.176, 5.777], [4.781, 4.469, 9.341], [8.93, 5.657, 8.205]], "La": [[7.512, 9.043, 2.923], [5.284, 0.69, 0.665], [3.583, 3.8, 6.394], [0.314, 8.768, 8.503]], "O": [[5.908, 3.607, 8.003], [6.099, 7.942, 4.732], [3.761, 9.619, 6.729], [2.055, 1.753, 10.34], [0.744, 0.697, 1.809], [9.881, 6.085, 6.814], [10.364, 3.594, 5.428], [2.982, 4.159, 1.338], [4.245, 5.554, 8.054], [3.731, 7.321, 3.948], [1.044, 8.737, 0.401], [2.392, 4.859, 4.48], [7.382, 5.809, 7.387], [7.403, 10.32, 0.737], [2.407, 7.706, 8.238], [7.003, 3.929, 2.813], [6.473, 0.049, 6.358], [8.345, 8.164, 6.369], [2.053, 5.502, 9.903], [7.67, 3.029, 6.272], [6.422, 6.429, 2.559], [8.057, 5.427, 1.042], [4.518, 10.0, 4.259], [9.071, 2.1, 3.887], [9.591, 4.537, 2.658], [4.557, 4.886, 3.038], [4.844, 5.759, 0.346], [3.511, 7.607, 1.314], [3.157, 10.37, 1.833], [5.947, 3.553, 0.195], [9.396, 6.902, 9.349], [5.129, 2.111, 5.786], [3.785, 2.164, 3.316], [0.685, 6.638, 4.833], [5.404, 8.952, 1.911], [4.916, 8.795, 9.555], [1.798, 4.973, 7.192], [8.669, 2.417, 1.122], [1.484, 6.288, 2.137], [7.914, 9.443, 8.52], [7.296, 1.591, 8.789], [9.251, 0.707, 6.447], [9.95, 0.592, 9.71], [8.215, 6.269, 4.547], [5.814, 8.006, 7.186], [6.485, 1.19, 3.063], [2.523, 10.146, 9.166], [3.381, 3.339, 9.073], [4.768, 1.109, 8.629], [2.409, 1.683, 7.093], [1.097, 9.313, 6.277], [1.483, 2.867, 3.022], [8.619, 4.221, 9.25], [5.747, 5.451, 5.494], [1.769, 0.518, 4.49], [6.859, 7.537, 10.262], [0.361, 3.491, 0.254], [9.543, 8.838, 4.254], [9.246, 7.745, 1.744], [1.656, 8.541, 3.239]]}}, "run_times": ["melt and quench on the learned potential PET-MAD-S 1.6 (with VASP's single points, to correct its pressure), 6 runs (100 atoms): 3,091 to 5,329 s each on 4 vCPUs (AMD EPYC, Intel Xeon).", "r²SCAN+rVV10 relaxation in VASP, 6 runs (100 atoms): 282 to 1,066 s each on 16 vCPUs (AMD EPYC, Intel Xeon).", "r²SCAN response to a field in VASP, 4 runs (100 atoms): 1,455 to 1,834 s each on 16 vCPUs (AMD EPYC).", "r²SCAN+rVV10 force constants in VASP, 4 runs (100 atoms): 581 to 779 s each on 16 vCPUs (AMD EPYC).", "r²SCAN+rVV10 elastic constants in VASP, 6 runs (100 atoms): 718 to 1,383 s each on 16 vCPUs (AMD EPYC, Intel Xeon).", "HSE06 levels in VASP, 4 runs (100 atoms): 159 to 311 s each on 16 vCPUs (AMD EPYC).", "r²SCAN optical spectrum in VASP, 4 runs (100 atoms): 480 to 925 s each on 16 vCPUs (AMD EPYC, Intel Xeon)."]}